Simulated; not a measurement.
{"formula": "Ta3Ge2", "space_group": "P4/mbm", "property": "plasma frequency and Fermi velocity", "method": {"name": "r²SCAN", "program": "The DFT code and BoltzTraP2 26.3.1", "known_error": "In our tests on 28 metals, its plasma frequencies missed the measured ones by 13% in the median and were mostly too high, most of all in the magnets Fe and FeSn, at 1.7 and 2.6 times the measured."}, "notes": ["BoltzTraP2 interpolated the bands from 810 irreducible k-points. The sums over the Fermi surface are at 300 K, without spin–orbit coupling. The plasma frequency is Drude's, unscreened. All electrons are taken to have one mean free path λ, which isn't calculated. Correlations that make electrons heavier are left out."], "values": {"plasma_frequency_eV": 3.92, "rms_fermi_velocity_1e5_m_per_s": 4.29, "resistivity_times_mean_free_path_1e-16_ohm_m2": 15.3, "lowest_plasma_frequency_eV": 3.02, "highest_plasma_frequency_eV": 4.3, "resistivity_times_mean_free_path_along_best_axis_1e-16_ohm_m2": 13.5, "resistivity_times_mean_free_path_along_worst_axis_1e-16_ohm_m2": 20.8}, "structure": {"cell": {"a": 6.814, "c": 3.548}, "sites": [["Ta", "2a", 0, 0, 0], ["Ta", "4h", 0.1663, 0.6663, 0.5], ["Ge", "4g", 0.3658, 0.8658, 0]], "relaxed_in": "r²SCAN", "starting_structure": "a calculated one from the Open Quantum Materials Database"}, "ground_state": {"method": "r²SCAN", "program": "dft", "energy_above_hull_meV_per_atom": 77, "magnetic_order": "none"}, "notes_on_the_results": {"notes": ["The plasma frequency is 4.30 eV in the ab plane and 3.02 along c, with a root mean square of 3.92. On their own k-mesh, these sums have 0.53 states per eV and atom at the Fermi level.", "The resistivity times λ is 13.5 × 10⁻¹⁶ Ω m² in the ab plane and 20.8 along c, with a harmonic mean of 15.3."]}, "run_times": {"this_property": ["r²SCAN single point with band energies (10 atoms, 252 k-points, bands at 60 k-points): 21 s on 4 vCPUs (AMD EPYC).", "r²SCAN single point with band energies, 6 runs (10 atoms, 252 k-points): from 9 s (bands at 138 k-points) to 27 s (bands at 810 k-points) on 16 vCPUs (AMD EPYC), summing to 85 s.", "BoltzTraP2, band interpolation and Boltzmann transport, 4 runs (10 atoms, 7 bands): from 5 s (60 irreducible k-points) to 9 s (810 irreducible k-points) on 4 vCPUs (AMD EPYC), summing to 25 s.", "Together these used 26 vCPU-minutes."]}}